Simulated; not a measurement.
{"formula": "Ni2PdSe6", "space_group": "C2/m", "property": "one free layer's structure and bands, and the energy to peel it off the crystal", "method": {"name": "r²SCAN+rVV10, with HSE06 for the gap that is marked so", "program": "dft", "known_error": "In our tests its exfoliation energies lay within the wide scatter of measurements for three crystals and 35% under the one measurement for a fourth, the gaps of 11 monolayers were on average a fifth narrower than tunnelling spectra give on a substrate (which itself narrows them), and the ionisation energies of three dichalcogenides were within 0.15 eV of the usual values on a substrate, so that with the narrow gaps their affinities came out 0.4 to 0.6 eV too large, while wide-gap BN's ionisation energy was 1.5 eV too small. Those tests were all without HSE06."}, "notes": ["Energies are for each Å² that the layer has in the crystal.", "Here k is in the reciprocal vectors of the layer's cell.", "The layer's values leave out spin–orbit coupling.", "The shortest contact between the crystal's layers is Se–Se.", "The layer was relaxed with about 14 Å of vacuum between its images, keeping its symmetry, and wasn't tested for distortions or unstable vibrations. Its cell is converged to about 0.3% by its stress, with any steps made between relaxations in fixed cells.", "The space group and the ground state are the bulk crystal's, as are the sizes of the errors in the later notes, though their warnings about the method hold for the layer too."], "caution": "Some of these results are doubtful; see the notes after them.", "structure": {"free_layer": {"layer_group_in_its_standard_setting": "c2/m11", "cell": {"a": 3.53, "b": 9.394, "gamma": 100.83}, "columns": ["element", "x", "y", "height_Å"], "atoms": [["Ni", 0.3316, 0.6631, -0.001], ["Ni", 0.6684, 0.3369, 0.001], ["Pd", 0.0, 0.0, 0.0], ["Se", 0.4385, 0.8769, -1.334], ["Se", 0.1162, 0.2324, -1.278], ["Se", 0.7776, 0.5552, -1.237], ["Se", 0.2224, 0.4448, 1.237], ["Se", 0.8838, 0.7676, 1.278], ["Se", 0.5615, 0.1231, 1.334]], "relaxed_in": "r²SCAN+rVV10"}, "bulk_crystal": {"cell": {"a": 11.696, "b": 3.604, "c": 8.019, "beta": 95.87}, "sites": [["Ni", "4i", 0.3306, 0, 0.6622], ["Pd", "2a", 0, 0, 0], ["Se", "4i", 0.0324, 0, 0.3154], ["Se", "4i", 0.305, 0, 0.3649], ["Se", "4i", 0.3512, 0, -0.0376]], "relaxed_in": "r²SCAN+rVV10", "starting_structure": "a calculated one from the Alexandria database"}}, "values": {"exfoliation_energy_meV_per_Å2": 29.2, "exfoliation_energy_meV_per_atom": 110, "exfoliation_energy_from_a_better_stacking_meV_per_Å2": 29.6, "layer_band_gap_eV": 0.34, "layer_gap_is_direct": false, "layer_least_direct_gap_eV": 0.48, "layer_valence_top_at": "Γ", "layer_conduction_bottom_at": "a point near k = (0, 0.32)", "layer_band_gap_hse06_eV": 0.62, "layer_ionisation_energy_eV": 5.31, "layer_electron_affinity_eV": 4.97, "layer_magnetic_order": "none", "layer_thickness_between_outermost_nuclei_Å": 2.67, "layer_strain_when_freed_percent": {"least": -2.1, "greatest": -2.0}, "layer_spacing_in_the_crystal_Å": 4.95, "shortest_contact_between_layers_Å": 3.08}, "ground_state": {"method": "r²SCAN+rVV10", "program": "dft", "energy_above_hull_meV_per_atom": 11, "magnetic_order": "none"}, "notes_on_the_results": {"notes": ["By an estimate from runs of rigid layers, the crystal would gain 0.4 meV/Å² by sliding its layers to another stacking.", "Where the edges lie is less sure than the gap, since other valleys may come close.", "In HSE06, by the DFT code, at the same positions and without spin–orbit coupling, the layer's gap is 0.62 eV, indirect by 0.19 eV. The crystal's gap in HSE06 is zero.", "The remaining notes are on the crystal's structure and ground state.", "The crystal's relaxation moved far from the starting structure."]}, "run_times": {"this_property": ["r²SCAN+rVV10 single point, 10 runs (9 atoms): from 16 s (90 k-points, cell with vacuum) to 68 s (1,260 k-points) on 16 vCPUs (AMD EPYC), summing to 7.4 min.", "r²SCAN+rVV10 single point (9 atoms, 36 k-points, cell with vacuum): 16 s on 4 vCPUs (AMD EPYC).", "r²SCAN+rVV10 relaxation in a fixed cell, 5 runs (9 atoms, 90 k-points, cell with vacuum): from 16 s to 19 s (both of those: 4 steps) on 16 vCPUs (AMD EPYC), summing to 92 s.", "r²SCAN+rVV10 single point with band energies, 3 runs (9 atoms, 36 k-points, cell with vacuum): from 14 s (bands at 33 k-points) to 27 s (bands at 99 k-points) on 16 vCPUs (AMD EPYC), summing to 59 s.", "r²SCAN+rVV10 single point with band energies (9 atoms, 36 k-points, bands at 10 k-points, cell with vacuum): 27 s on 4 vCPUs (AMD EPYC).", "HSE06 single point with band energies (9 atoms, 40 k-points, bands at 6 k-points, cell with vacuum): 40 s on 32 vCPUs (AMD EPYC).", "HSE06 single point with band energies (9 atoms, 96 k-points, bands at 11 k-points): 37 s on 16 vCPUs (AMD EPYC).", "HSE06 single point (9 atoms, 40 k-points, cell with vacuum): 26 s on 32 vCPUs (AMD EPYC).", "HSE06 single point (9 atoms, 96 k-points): 23 s on 16 vCPUs (AMD EPYC).", "Together these used 3.5 vCPU-hours."]}}